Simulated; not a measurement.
{"formula": "HgSO4", "space_group": "Pmn2_1", "property": "spin–orbit splittings at the band edges", "method": {"name": "r²SCAN with spin–orbit coupling", "program": "dft", "known_error": "In our tests on 11 semiconductors with no atom heavier than tellurium, r²SCAN's split-off energies were typically 5% under the measured ones (in Carrier and Wei, arXiv:cond-mat/0403409), while its gaps are usually too narrow, and its spin splittings have had only one test against measurement (Sakano et al., arXiv:1205.3005)."}, "notes": ["The bands, and so the gap, were made self-consistent with spin–orbit coupling, with no atom moved.", "Coordinates of k are in the reciprocal axes of the conventional cell.", "The remaining notes are on the crystal's structure and ground state.", "The gap in r²SCAN is typically 20 to 30% too narrow, by our tests."], "structure": {"cell": {"a": 6.627, "b": 4.797, "c": 4.849}, "sites": [["Hg", "2a", 0, 0.1758, 0], ["S", "2a", 0, 0.6768, 0.4889], ["O", "2a", 0, 0.3734, 0.4345], ["O", "2a", 0, 0.7145, 0.7909], ["O", "4b", 0.1775, 0.8139, 0.3566]], "relaxed_in": "r²SCAN", "starting_structure": "a measured one from the Crystallography Open Database"}, "values": {"r²SCAN_gap_without_the_coupling_eV": 1.99, "r²SCAN_gap_with_the_coupling_eV": 1.93, "valence_top_at": "near k = (0.5, 0.17, 0.4)", "conduction_bottom_at": "Γ", "valence_spin_splitting_meV": 37, "conduction_spin_splitting_meV": 0, "conduction_spin_splitting_coefficient_α_eV_Å": "under 0.05"}, "measured": ["Measured: band gap 4.13 eV (298 K, UV-Vis-NIR transmittance)."], "ground_state": {"method": "r²SCAN", "program": "dft", "energy_above_hull_meV_per_atom": 0, "magnetic_order": "none"}, "notes_on_the_results": {"notes": ["Without the coupling, neither edge is a threefold level that lies clear of the other bands, so no split-off energy is given.", "Spins at the valence edge: the band's two branches lie 37 meV apart, with their spins along [1 0 0]. The edge is a valley away from the k-points at which time reversal makes them meet, so it has no linear coefficient.", "Spins at the conduction edge: the band's two branches lie within 1 meV of each other. Near Γ they have no splitting that is linear in k, or one with a coefficient under 0.05 eV Å. The fit gives about 0.045, which is too small to be resolved here."]}, "run_times": {"this_property": ["r²SCAN+SOC single point with band energies (12 atoms, 72 k-points, with a search for the band edges over many further k-points): 20 s on 16 vCPUs (AMD EPYC)."]}}